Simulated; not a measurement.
{"formula": "Ta3VSe6", "space_group": "P6_322", "property": "relaxed structure and formation energy", "method": {"name": "r²SCAN", "program": "dft", "known_error": "On magnetic metals in our tests, it missed measured formation enthalpies by 0.08 eV per atom and volumes by 2% on average. Its competing phases and elements may have used any of our builds. Put on one zero, their energies agreed within 0.13 meV per atom in nine of ten, but about one magnetic run in fifty ended in another state."}, "notes": ["A learned potential took the relaxation's first steps, and DFT finished it. No distortion of lower symmetry was looked for, except any that an order of spins or orbitals brings, so the crystal may be unstable against one.", "The values with spin–orbit coupling rest on a further run, with no atom moved and the spins started along c. All the others leave it out.", "The hull is built from a list of measured and predicted phases of these elements, in the same method. Most of those were relaxed by a learned potential and then loosely by DFT, which in a few left the potential's cell as it was.", "In our tests the cohesive energies of 22 transition metals missed by 0.4 eV per atom on average, and a compound carries its elements' errors in proportion.", "A label such as Ta1 counts that element's sites, in the structure's order.", "The formation energy is relative to bcc Ta, bcc V and trigonal Se.", "Our list of phases has no other structure of this formula, so none was compared.", "The relaxed crystal is itself among the listed phases, one from the Materials Project.", "r²SCAN can give a metal moments that are too large, or that the real one lacks, and can choose the wrong order."], "caution": "Some of these results are doubtful; see the notes after them.", "values": {"formation_energy_eV_per_atom": -1.007, "energy_above_hull_meV_per_atom": 0, "cohesive_energy_eV_per_atom": 5.38, "band_gap_eV": 0.0, "states_at_fermi_level_per_eV_per_atom": 0.14, "unenhanced_sommerfeld_coefficient_mJ_per_K2_per_mol_of_atoms": 0.33, "density_g_per_cm3": 8.79, "volume_Å3_per_atom": 20.18, "magnetic_order": "antiferromagnetic", "kind_of_order_is_decided_in_this_method": false, "net_moment_μB_per_formula_unit": 0.0, "formation_energy_with_spin_orbit_eV_per_atom": -1.001, "band_gap_with_spin_orbit_eV": 0.0, "states_at_fermi_level_with_spin_orbit_per_eV_per_atom": 0.17, "dimensions_of_bonding": 3, "is_polar": false, "nearest_neighbours_Å": {"V–Se": 2.56, "Ta–Se": 2.59}, "neighbours": {"Ta1": "6 Se at 2.59 Å and 6 Ta at 3.47 Å [TaSe₆ trigonal prism]", "Ta2": "6 Se (3 at 2.60 and 3 at 2.62 Å), 1 V at 3.21 Å and 6 Ta at 3.47 Å [TaSe₆ trigonal prism]", "V": "6 Se at 2.56 Å and 2 Ta at 3.21 Å [VSe₆ octahedron, angles 87 to 93°]", "Se": "1 V at 2.56 Å and 3 Ta (1 at 2.59, 1 at 2.60 and 1 at 2.62 Å)"}, "lowest_mixture_of_other_formulas": [{"formula": "Ta2VSe4", "space_group": "C2/m", "share_of_atoms": 0.7, "formation_energy_eV_per_atom": -0.948, "structure_is_by_analogy": true}, {"formula": "TaSe2", "space_group": "R3m", "share_of_atoms": 0.3, "formation_energy_eV_per_atom": -0.939, "structure_is_from": "the Materials Project"}], "energy_above_that_mixture_meV_per_atom": -61}, "structure": {"cell": {"a": 6.019, "c": 12.865}, "sites": [["Ta", "2a", 0, 0, 0], ["Ta", "4f", "1/3", "2/3", 0.0002], ["V", "2c", "1/3", "2/3", 0.25], ["Se", "12i", 0.0032, 0.3329, 0.8712]], "relaxed_in": "r²SCAN", "before_relaxation": {"source": "a calculated one from the Materials Project", "space_group": "P6_322", "cell": {"a": 6.021, "c": 12.871}, "sites": [["Ta", "2a", 0, 0, 0], ["Ta", "4f", "1/3", "2/3", 0.0003], ["V", "2c", "1/3", "2/3", 0.25], ["Se", "12i", 0.0035, 0.3329, 0.8711]]}}, "notes_on_the_results": {"notes": ["The states at the Fermi level are averaged over about 0.1 eV. Its bands overlap so little that this average may be what gives it most of them, so they and the Sommerfeld coefficient are only rough.", "Through its 6 Se, Ta1 shares edges with 6 Ta, and corners with 6 V. Through its 6 Se, Ta2 shares a face with 1 V, edges with 6 Ta, and corners with 3 V. Through its 6 Se, V shares faces with 2 Ta, and corners with 12 Ta.", "The magnetic order is undecided, since the lowest states are too close to rank with confidence.", "It has no gap, as the valence and conduction bands overlap, by at least 0.07 eV.", "With spin–orbit coupling it has no gap, as the valence and conduction bands overlap by at least 0.26 eV. Without it there is none, as they overlap by at least 0.07 eV. The two overlaps come from different k-points, so a change in them needn't all be the coupling's.", "Its bands, in r²SCAN, touch or overlap only slightly, and that functional can close a real gap."]}, "run_times": {"relaxation_and_ground_state": ["The learned potential PET-OMat, first guess at the structure, which DFT may not use (20 atoms): 11 s on 4 vCPUs (AMD EPYC).", "r²SCAN single point, 2 runs (20 atoms): 26 s (32 k-points, spin-polarised) and 41 s (147 k-points, light settings) on 4 vCPUs (Intel Xeon).", "r²SCAN single point, 11 runs (spin-polarised): from 17 s (20 atoms, 147 k-points, light settings) to 2.4 min (40 atoms, 128 k-points) on 16 vCPUs, summing to 8.5 min.", "r²SCAN relaxation (20 atoms, 147 k-points, spin-polarised, 6 steps): 28 s on 16 vCPUs (AMD EPYC).", "r²SCAN single point with band energies, 2 runs (40 atoms, 128 k-points, spin-polarised): 3.5 min (bands at 30 k-points) and 3.6 min (bands at 90 k-points) on 16 vCPUs (AMD EPYC).", "r²SCAN single point with density of states (40 atoms, 45 k-points, 360-point k-mesh for the density of states, spin-polarised): 3.0 min on 16 vCPUs (AMD EPYC).", "r²SCAN+SOC single point with density of states (40 atoms, 45 k-points, 360-point k-mesh for the density of states): 9.5 min on 16 vCPUs (AMD EPYC).", "r²SCAN+SOC single point with band energies (40 atoms, 45 k-points, bands at 16 k-points): 4.6 min on 16 vCPUs (AMD EPYC).", "Together these used 8.9 vCPU-hours."]}}